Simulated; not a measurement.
{"formula": "C20H14F4O4", "space_group": "P-1", "property": "relaxed structure and formation energy", "method": {"name": "r²SCAN+rVV10", "program": "dft", "known_error": "On molecular and organic crystals with hydrogen in our tests, none with a Hubbard U, it put 14 formation energies 0.1 eV per atom below their measured enthalpies, and made volumes 5% too small, on average. Its competing phases and elements may have used any of our builds. Put on one zero, their energies agreed within 0.13 meV per atom in nine of ten, but about one magnetic run in fifty ended in another state."}, "notes": ["The hull is built from a list of measured and predicted phases of these elements, in the same method. Most of those were relaxed by a learned potential and then loosely by DFT, which in a few left the potential's cell as it was.", "The formation energy leaves out zero-point energy, which matters with so much hydrogen.", "The cohesive energy is relative to free atoms, and not to free molecules.", "An organic compound can lie far above the hull and still keep, since its bonds change only over high barriers.", "The groups are judged by their atoms' distances, and leave out bonds to metals.", "A label such as C1 counts that element's sites, in the structure's order.", "The formation energy is relative to graphite, H₂ molecules, O₂ molecules and F₂ molecules.", "Our list of phases has no other structure of this formula, so none was compared.", "In a crystal of molecules, the gap in r²SCAN+rVV10 was typically 35 to 45% narrower than by G₀W₀ in our tests."], "values": {"formation_energy_eV_per_atom": -0.37, "energy_above_hull_meV_per_atom": 294, "cohesive_energy_eV_per_atom": 5.18, "band_gap_eV": 2.56, "gap_is_direct": true, "least_direct_gap_eV": 2.56, "density_g_per_cm3": 1.61, "volume_Å3_per_atom": 9.69, "magnetic_order": "none", "covalent_groups_of_non_metals_per_formula_unit": {"C20H14F4O4": 1}, "dimensions_of_bonding": 0, "is_polar": false, "nearest_neighbours_Å": {"C–H": 1.08, "C–O": 1.22, "C–C": 1.35, "C–F": 1.35}, "neighbours": {"C1, C3, C4, C6 and C10": "1 H at 1.08 to 1.09 Å and 2 C at 1.35 to 1.47 Å (C–C–C 116 to 124°)", "C2": "3 C (2 at 1.39 and 1 at 1.50 Å)", "C5 and C9": "1 F at 1.35 to 1.36 Å and 2 C at 1.38 Å", "C7": "2 O at 1.22 and 1.35 Å and 1 C at 1.47 Å", "C8": "2 H at 1.09 Å (107° apart), 1 O at 1.44 Å and 1 C at 1.50 Å (O–C–C 110°)", "H1, H2, H3, H4, H5, H6 and H7": "1 C at 1.08 to 1.09 Å", "O1": "2 C at 1.35 and 1.44 Å (114° apart)", "O2": "1 C at 1.22 Å", "F1 and F2": "1 C at 1.35 to 1.36 Å"}, "lowest_mixture_of_other_formulas": [{"formula": "(H3O)F", "space_group": "Pnma", "share_of_atoms": 0.476, "formation_energy_eV_per_atom": -1.363, "structure_is_from": "the Materials Project"}, {"formula": "C", "share_of_atoms": 0.464}, {"formula": "CH4", "space_group": "I-43m", "share_of_atoms": 0.059, "formation_energy_eV_per_atom": -0.258, "structure_is_from": "the Materials Project"}], "energy_above_that_mixture_meV_per_atom": 294}, "measured": ["Measured at 203 K: a = 3.969 Å, b = 10.829 Å, c = 10.846 Å, α = 74.13°, β = 81.53° and γ = 87.59° (Mori and Matsumoto, Crystal Growth & Design, 2007; COD 4503994). The relaxed volume is 8.2% smaller. In the measured cell, the relaxed fractional coordinates put every atom but H within 0.25 Å of its measured place, and every H within 0.30 Å. A measured place of H is often rough, above all where it was found with X-rays, which hardly see H and put it too near the atom that it is bonded to.", "Measured: volume 10.56 Å³/atom (203 K, diffraction).", "Measured: volume 10.13 Å³/atom (203 K, diffraction)."], "structure": {"cell": {"a": 3.893, "b": 10.479, "c": 10.239, "alpha": 79.1, "beta": 84.4, "gamma": 93.12}, "sites": [["C", "2i", 0.0023, 0.3324, 0.0957], ["C", "2i", 0.0161, 0.8824, 0.2803], ["C", "2i", 0.0475, 0.7552, 0.261], ["C", "2i", 0.0768, 0.4395, 0.9989], ["C", "2i", 0.1028, 0.3457, 0.6402], ["C", "2i", 0.1624, 0.0944, 0.6028], ["C", "2i", 0.1627, 0.2111, 0.0831], ["C", "2i", 0.1902, 0.9903, 0.1736], ["C", "2i", 0.3043, 0.2005, 0.5074], ["C", "2i", 0.2812, 0.3282, 0.5221], ["H", "2i", 0.1885, 0.7356, 0.1714], ["H", "2i", 0.1939, -0.0035, 0.587], ["H", "2i", 0.1809, 0.6689, 0.817], ["H", "2i", 0.1736, 0.9675, 0.0747], ["H", "2i", 0.2607, 0.4336, 0.9136], ["H", "2i", 0.3974, 0.4086, 0.4458], ["H", "2i", 0.465, 1.0044, 0.1851], ["O", "2i", 0.0348, 0.1108, 0.1814], ["O", "2i", 0.3839, 0.1995, 0.9945], ["F", "2i", 0.0768, 0.4691, 0.6603], ["F", "2i", 0.476, 0.1794, 0.3931]], "relaxed_in": "r²SCAN+rVV10", "before_relaxation": {"source": "a measured one from the Crystallography Open Database", "space_group": "P-1", "cell": {"a": 3.969, "b": 10.829, "c": 10.846, "alpha": 74.13, "beta": 81.53, "gamma": 87.59}, "sites": [["C", "2i", 0.0056, 0.3302, 0.0919], ["C", "2i", 0.0257, 0.8822, 0.2802], ["C", "2i", 0.0285, 0.7605, 0.2617], ["C", "2i", 0.0786, 0.4388, 0.9997], ["C", "2i", 0.1283, 0.337, 0.6393], ["C", "2i", 0.1321, 0.0966, 0.605], ["C", "2i", 0.1739, 0.2094, 0.0813], ["C", "2i", 0.2029, 0.9874, 0.1728], ["C", "2i", 0.2825, 0.1989, 0.5098], ["C", "2i", 0.2858, 0.3206, 0.5237], ["H", "2i", 0.1344, 0.745, 0.1839], ["H", "2i", 0.1366, 0.0141, 0.5922], ["H", "2i", 0.1553, 0.6693, 0.8354], ["H", "2i", 0.1878, 0.9714, 0.0891], ["H", "2i", 0.2442, 0.4356, 0.9291], ["H", "2i", 0.3902, 0.3891, 0.4576], ["H", "2i", 0.4442, 0.9895, 0.1822], ["O", "2i", 0.0455, 0.1085, 0.1772], ["O", "2i", 0.3988, 0.1996, 0.9975], ["F", "2i", 0.1288, 0.456, 0.6582], ["F", "2i", 0.4372, 0.1787, 0.3972]]}}, "notes_on_the_results": {"notes": ["DFT reaches this structure both by itself and after a learned potential has taken the relaxation's first steps. No distortion of lower symmetry was looked for, except any that an order of spins or orbitals brings, so the crystal may be unstable against one.", "Its volume ends 8% smaller than in the measured structure from which it began. The calculation leaves out thermal and zero-point expansion.", "The strongest bonds, judged by their lengths, form separate C₂₀H₁₄O₄F₄ groups, and the shortest contact between those is H–H at 2.18 Å. Between atoms other than H it is C–F at 3.05 Å.", "No moments survive from a start with parallel spins.", "The band gap is direct, at the zone-boundary point k = (0, 0.5, 0.5). Here k is in the reciprocal axes of the conventional cell."]}, "run_times": {"relaxation_and_ground_state": ["The learned potential PET-MAD, first guess at the structure, which DFT may not use (42 atoms): 38 s on 4 vCPUs (AMD EPYC).", "r²SCAN+rVV10 single point, 2 runs (42 atoms, spin-polarised): 10 s (24 k-points) and 11 s (20 k-points) on 16 vCPUs (AMD EPYC).", "r²SCAN+rVV10 relaxation, 5 runs (42 atoms): from 7 s (24 k-points, 2 steps) to 30 s (20 k-points, 17 steps) on 16 vCPUs (AMD EPYC), summing to 86 s.", "r²SCAN+rVV10 single point with band energies, 2 runs (42 atoms, 24 k-points): 8 s (bands at 17 k-points) and 16 s (bands at 94 k-points) on 16 vCPUs (AMD EPYC).", "Together these used 37 vCPU-minutes."]}}